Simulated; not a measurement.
{"formula": "La2Mo2O7", "space_group": "Pnnm", "property": "electric field gradients and quadrupole couplings", "method": {"name": "r²SCAN+U (U = 2.7 eV on Mo)", "program": "dft", "known_error": "In our tests on 74 crystals, none a known magnet or with a U, 83 quadrupole couplings lay typically 10% from the measured ones, but small ones can be far off, and in four salts with nearly degenerate d orbitals Fe's Mössbauer splittings were mostly 1.6 to 3 times too large."}, "notes": ["The gradients are for atoms at rest. Vzz is the tensor's principal value of largest size. A coupling is the size of eQVzz/h, for the isotope's tabulated quadrupole moment Q (Stone, IAEA, INDC(NDS)-0833, 2021). A site's number counts its element's sites in the structure's order.", "The gradients are those of the magnetic state, whose order, uneven filling of the orbitals or slight distortion can give a site a gradient or an asymmetry that the structure's symmetry forbids. Where it makes a site's atoms differ, the largest is given. An NQR line leaves out the hyperfine field of that order, which would split it.", "The remaining notes are on the crystal's structure and ground state.", "A real form can lie above another if it is made at high pressure or temperature. DFT can also misrank two forms, as r²SCAN puts rutile above anatase, and hcp Co above bcc.", "The gap in r²SCAN+U may be too narrow, but a U on Mo or W can also open a gap in a crystal that is really a metal.", "r²SCAN+U can choose the wrong magnetic order, or give one to a crystal that really has none."], "caution": "Some of these results are doubtful; see the notes after them.", "values": {"sites": {"La": {"Vzz_1e21_V_per_m2": -11.7, "asymmetry": 0.67, "Vzz_axis": "at 18° to its shortest bond (to O)", "isotope": "139La", "quadrupole_coupling_size_MHz": 58.3, "highest_NQR_line_MHz": 11.9}, "Mo": {"Vzz_1e21_V_per_m2": -9.71, "asymmetry": 0.27, "isotope": "95Mo", "quadrupole_coupling_size_MHz": 5.17, "highest_NQR_line_MHz": 1.53}, "O1": {"Vzz_1e21_V_per_m2": 4.2, "asymmetry": 0.79, "isotope": "17O", "quadrupole_coupling_size_MHz": 2.6, "highest_NQR_line_MHz": 0.712}, "O2": {"Vzz_1e21_V_per_m2": 4.09, "asymmetry": 0.19, "isotope": "17O", "quadrupole_coupling_size_MHz": 2.53, "highest_NQR_line_MHz": 0.754}, "O3": {"Vzz_1e21_V_per_m2": 4.58, "asymmetry": 0.79, "isotope": "17O", "quadrupole_coupling_size_MHz": 2.84, "highest_NQR_line_MHz": 0.777}, "O4": {"Vzz_1e21_V_per_m2": -2.0, "asymmetry": 0.85, "isotope": "17O", "quadrupole_coupling_size_MHz": 1.24, "highest_NQR_line_MHz": 0.336}}}, "structure": {"cell": {"a": 6.041, "b": 12.413, "c": 3.929}, "sites": [["La", "4g", 0.3974, 0.3445, 0], ["Mo", "4g", 0.3111, 0.0534, 0], ["O", "2a", 0, 0, 0], ["O", "4g", 0.1461, 0.201, 0], ["O", "4g", 0.2295, 0.5437, 0], ["O", "4g", 0.3882, 0.8839, 0]], "relaxed_in": "r²SCAN+U (U = 2.7 eV on Mo)", "starting_structure": "a measured one from the Crystallography Open Database"}, "ground_state": {"method": "r²SCAN+U", "program": "dft", "energy_above_hull_meV_per_atom": 67, "magnetic_order": "antiferromagnetic"}, "notes_on_the_results": {"notes": ["Where the asymmetry is near 1, Vzz's sign and axis say little.", "The remaining notes are on the crystal's structure and ground state.", "The crystal lies 67 meV per atom above another structure of this formula, one built by analogy with a form of Sm₂Mo₂O₇, in space group I4_1/a.", "The electrons with a U may settle in several states, and this is the lowest that a search found in this cell.", "A U works against bonds between atoms of Mo or W, and favours moments in their place: in our tests with r²SCAN, it removed the pairs of MoO₂'s measured structure, and took the real La₂Mo₂O₇ from 9 to 67 meV per atom above the hull. This crystal has such bonds, so its energy above the hull is probably too high. Here such atoms have moments and lie near enough to bond, so those moments, the structure and any gap may be false."]}, "run_times": {"this_property": ["r²SCAN+U single point with electric field gradients (44 atoms, 72 k-points, spin-polarised): 67 s on 16 vCPUs (AMD EPYC)."]}}